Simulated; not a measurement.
{"formula": "C3H8CuN2O4", "space_group": "P2_1/c", "property": "effective masses", "method": {"name": "r²SCAN+rVV10 without spin–orbit coupling or phonons, as the bare bands' conductivity masses, averaged over each edge's carriers at 300 K", "program": "The DFT code and BoltzTraP2 26.3.1"}, "notes": ["The layers lie in the bc plane.", "A carrier's mass is the harmonic mean over directions.", "The distance to the next band is the least at one k-point, among the states within 0.1 eV of the edge.", "The moments are held in their order, which a real crystal may have lost at 300 K. Another order, even of nearly the same energy, can halve or double a heavy mass.", "Values are capped at 50 mₑ. A heavier mass is only rough, and the interpolation's noise can make it far too light.", "Coordinates of k are in the reciprocal axes of the conventional cell.", "The remaining notes are on the crystal's structure and ground state.", "Without a U, the gap in r²SCAN+rVV10 of a compound with moments on an open d shell can be several times too narrow.", "r²SCAN+rVV10 can choose the wrong magnetic order, or give one to a crystal that really has none."], "caution": "Some of these results are doubtful; see the notes after them.", "values": {"electron_mass_mₑ": "over 50", "electron_masses_by_direction_mₑ": {"at 7° from a": 28, "at 7° from the normal to the ab plane": "over 50", "along b": "over 50"}, "electron_mass_within_layers_mₑ": "over 50", "electron_density_of_states_mass_mₑ": 18, "effective_density_of_conduction_states_at_300_K_per_cm3": 1.9e+21, "conduction_bottom_at": "zone-boundary point k = (0, 0, 0.5)", "distance_to_the_next_conduction_band_of_its_spin_eV": 0.0, "hole_mass_mₑ": 20, "hole_masses_by_direction_mₑ": {"along a": 12, "along b": 16, "normal to the ab plane": "over 50"}, "hole_mass_within_layers_mₑ": 29, "hole_density_of_states_mass_mₑ": 13, "effective_density_of_valence_states_at_300_K_per_cm3": 1.1e+21, "valence_top_at": "zone-boundary point k = (0.5, 0, 0)", "distance_to_the_next_valence_band_of_its_spin_eV": 0.0}, "structure": {"cell": {"a": 8.67, "b": 7.92, "c": 9.18, "beta": 105.26}, "sites": [["N", "4e", 0.1702, 0.1148, 0.1694], ["N", "4e", 0.2052, 0.6176, 0.3254], ["H", "4e", 0.1791, 0.7425, 0.3306], ["H", "4e", 0.1964, 0.5638, 0.4241], ["H", "4e", 0.332, 0.0938, 0.5585], ["H", "4e", 0.3365, 0.5706, 0.9295], ["H", "4e", 0.349, 0.7175, 0.639], ["H", "4e", 0.3995, 0.0384, 0.8312], ["H", "4e", 0.4533, 0.6655, 0.4042], ["H", "4e", 0.4828, 0.1494, 0.334], ["Cu", "4e", 0.0309, 0.5238, 0.1646], ["C", "4e", 0.2999, 0.5391, 0.0323], ["C", "4e", 0.3705, 0.5956, 0.3137], ["C", "4e", 0.3897, 0.6516, 0.1613], ["O", "4e", 0.0955, 0.522, 0.6862], ["O", "4e", 0.1329, 0.5621, 0.0042], ["O", "4e", 0.1556, 0.2404, 0.2464], ["O", "4e", 0.2534, 0.1147, 0.0795]], "relaxed_in": "r²SCAN+rVV10", "starting_structure": "a measured one from the Crystallography Open Database"}, "ground_state": {"method": "r²SCAN+rVV10", "program": "dft", "energy_above_hull_meV_per_atom": 406, "magnetic_order": "antiferromagnetic"}, "notes_on_the_results": {"notes": ["Electrons, whose edge lies at the zone-boundary point k = (0, 0, 0.5): 28.2 mₑ at 7° from a, 84 at 7° from the normal to the ab plane and 130 along b, with a harmonic mean of 55. Within the layers the mass runs from 65 mₑ along c to 130 along b, with a harmonic mean of 88. Their density-of-states mass, with all bands and valleys, is 18.1 mₑ. At the edge's own wavevector, the next band of its spin lies 0.03 eV higher. Among the states within 0.1 eV of the edge, that vertical distance falls to zero.", "Holes, whose edge lies at the zone-boundary point k = (0.5, 0, 0): 12.1 mₑ along a, 16.4 along b and 370 normal to the ab plane, with a harmonic mean of 20.5. Within the layers the mass runs from 16.4 mₑ along b to 120 along c, with a harmonic mean of 28.9, or 24.7 with the heavier counted as 50. Their density-of-states mass, with all bands and valleys, is 12.6 mₑ. At the edge's own wavevector, the next band of its spin lies 0.09 eV lower. Among the states within 0.1 eV of the edge, that vertical distance falls to zero.", "HSE06 puts the conduction bottom at zone-boundary point k = (0.5, 0, −0.5), so the electrons' masses may differ from these.", "HSE06 puts the valence top at zone-boundary point k = (0.5, 0, −0.5), so the holes' masses may differ from these.", "The gap of these bands, 1.80 eV, is well under HSE06's, 4.05, but HSE06 can overstate the gaps of such compounds, so either may be the nearer."], "on_the_method": {"known_error": "We have no test on magnets or on bands as narrow as its electrons' and holes', whose masses depend strongly on the functional, and whose real carriers often hop as small polarons."}}, "run_times": {"this_property": ["r²SCAN+rVV10 single point with band energies, 4 runs (72 atoms, 72 k-points, spin-polarised): from 2.1 min (bands at 32 k-points) to 13 min (bands at 320 k-points) on 16 vCPUs, summing to 24 min.", "BoltzTraP2, band interpolation and Boltzmann transport (72 atoms, 8 bands, 77 irreducible k-points): 3 s on 4 vCPUs (AMD EPYC).", "Together these used 6.4 vCPU-hours."]}}